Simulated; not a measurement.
{"formula": "NbOF3", "space_group": "P-42_1m", "property": "electric field gradients and quadrupole couplings", "method": {"name": "r²SCAN+rVV10", "program": "dft", "known_error": "In our tests on 74 crystals, 83 quadrupole couplings of various elements lay typically 10% from the measured ones, and within 25% four times in five, though small ones can be far off."}, "notes": ["The gradients are for atoms at rest. Vzz is the tensor's principal value of largest size. A coupling is the size of eQVzz/h, for the isotope's tabulated quadrupole moment Q (Stone, IAEA, INDC(NDS)-0833, 2021). A site's number counts its element's sites in the structure's order.", "The remaining notes are on the crystal's structure and ground state.", "In a wide-gap oxide of Ti, V, Nb, Ta, Mo or W, the gap in r²SCAN+rVV10 is typically 0 to 15% below the measured edge of absorption, by our tests."], "caution": "Some of these results are doubtful; see the notes after them.", "values": {"sites": {"Nb": {"Vzz_1e21_V_per_m2": -14.5, "asymmetry": 0.18, "Vzz_axis": "towards a neighbouring O", "isotope": "93Nb", "quadrupole_coupling_size_MHz": 112, "highest_NQR_line_MHz": 18.6}, "O": {"Vzz_1e21_V_per_m2": 1.36, "asymmetry": 0.66, "isotope": "17O", "quadrupole_coupling_size_MHz": 0.842, "highest_NQR_line_MHz": 0.236}, "F1": {"Vzz_1e21_V_per_m2": -7.1, "asymmetry": 0.73}, "F2": {"Vzz_1e21_V_per_m2": 4.33, "asymmetry": 0.81}}}, "structure": {"cell": {"a": 8.292, "c": 3.85}, "sites": [["Nb", "4e", 0.1462, 0.6462, 0.2062], ["O", "4e", 0.1284, 0.6284, 0.7421], ["F", "4e", 0.3961, 0.8961, 0.7545], ["F", "8f", 0.1341, 0.1221, 0.7513]], "relaxed_in": "r²SCAN+rVV10", "starting_structure": "a calculated one from the Open Quantum Materials Database"}, "ground_state": {"method": "r²SCAN+rVV10", "program": "dft", "energy_above_hull_meV_per_atom": 61, "magnetic_order": "none"}, "notes_on_the_results": {"notes": ["By Löwdin's projections, Nb's d orbitals hold 2.80 electrons, and dxy + dx²−y² − (dxz + dyz)/2 − dz² is −0.24, with z along the axis of Vzz. These counts move charge from anions to cations, so they compare only between sites with like neighbours, and to about 0.03 electron. A positive imbalance makes Vzz more positive, but uneven p orbitals, which aren't counted, often outweigh it.", "Where the asymmetry is near 1, Vzz's sign and axis say little.", "The remaining notes are on the crystal's structure and ground state.", "The crystal lies 61 meV per atom above another structure of this formula, one from our own calculations in space group Cmcm."]}, "run_times": {"this_property": ["r²SCAN+rVV10 single point with electric field gradients (20 atoms, 160 k-points): 48 s on 4 vCPUs (Intel Xeon).", "r²SCAN+rVV10 single point (20 atoms, 160 k-points): 36 s on 4 vCPUs (Intel Xeon).", "Together these used 5.6 vCPU-minutes."]}}